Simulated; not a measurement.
{"material": "amorphous SiO₂/largely crystalline HfO₂ with an oxide layer of 75% Rb and 25% Ge", "family": "dipole layers between amorphous silica and largely crystalline hafnia", "design": {"dopant": "Rb", "codopant": "Ge", "share": 25}, "added_cations_1e14_per_cm2": {"Ge": 1.81, "Rb": 5.44}, "method": "Learned potentials made this structure. NEP89 quenched the two films, and PET-MAD relaxed them, and then, with every mass set to 25 u, melted the middle of the stack at 5000 K, held it at 3200 K for 4.5 ps, cooled it to 1400 K in 9 ps and then to 100 K, and relaxed it. r²SCAN at 500 eV (PAW, Γ point, dipole correction) then relaxed it for up to 12 steps, towards 0.12 eV/Å. Atoms tagged 0 stayed where the potentials put them, and those tagged 2 moved as one body. The undoped stacks' and crystalline oxides' values were calculated beforehand in the DFT code, with the same PAW files. A threshold shift is the vacuum step of a blank, which is the same stack with a layer of HfO₂, less this stack's.", "check_against_measurements": "This method missed its check: for six elements, differences between mean shifts were 0.32 V off, where 0.25 was allowed and predicting no change gives 0.44. That supports a large change's direction, and not its size. The other quantities are unchecked. No measured shift was compared for Ge. No measured shift was compared for Rb.", "limits": "There is no silicon channel, gate metal or fixed charge, and the layer was put at the interface by hand. The potentials have no explicit long-range electrostatics. PET-MAD's energies favour large dipoles more than r²SCAN's do, so it probably exaggerates differences between layers. The slab's free faces can set its gap. The melt's height is fixed by an assumed volume for each oxide, which the added thickness mostly repeats.", "note": "This is one small glass. Its step scatters from glass to glass by 0.6 to 1.2 V, depending on the layer, so only the mean of many is a prediction. A state's shares are as the DFT code divides it among the atoms, and another division would give other shares.", "zero_of_the_shifts": "The blank only adds HfO₂ to HfO₂, which should shift nothing, yet its vacuum step lies 0.26 ± 0.05 V from that of the stack with no layer, for an unknown cause. So the zero of these shifts is unsure by about that much, and those from the blank were mostly more negative than the measured ones.", "threshold_shift_of_all_cells_V": {"mean": -1.638, "standard_error": 0.102, "cells": 123, "mean_from_the_stack_with_no_layer": -1.373}, "r2SCAN": {"vacuum_step_hafnia_less_silica_eV": 0.06, "slab_gap_eV": 3.609, "highest_filled_state_shares": {"O": 0.94, "Si": 0.0, "Hf": 0.04, "Rb": 0.02, "Ge": 0.0}, "lowest_empty_state_shares": {"O": 0.6, "Si": 0.25, "Hf": 0.03, "Rb": 0.1, "Ge": 0.02}, "threshold_shift_V": -1.029, "largest_force_left_eV_per_angstrom": 0.089, "dopants": {"Ge": {"effective_coordination_number": 3.98, "oxygen_bond_angstrom": 1.744, "share_of_its_oxygens_on_Si": 0.38, "share_of_its_oxygens_on_Hf": 0.62}, "Rb": {"effective_coordination_number": 5.71, "oxygen_bond_angstrom": 2.952, "share_of_its_oxygens_on_Si": 0.54, "share_of_its_oxygens_on_Hf": 0.46}}, "Si_O_Si_bridges": 45, "oxygens_on_one_Si": 6, "O_O_bonds": 0}, "structure_from_the_learned_potentials": {"cell_angstrom": [10.5, 10.5, 30.0], "elements": "O O O Si O O Si O O Si Si Si O O Si Si O Si O Si O Si Si Si O O Si O Si O O O Si Si O O Si O O Si O O Si O O O O O O O O O O Si O Si Si O O Si O O O O O O O O Si O O O O Hf Hf O O O O O O O O Hf Hf O O Hf O O O Hf O O O O Hf Hf O O O O Hf O Hf O O O Hf O Hf Hf O O O O O Hf Hf Hf O O O Hf Hf O O Hf O Hf O O O Hf O Hf O O O O Hf O Hf O O Rb Rb Ge O O Rb Rb O O Ge Rb Rb O O", "tags": "011011110011110001000010000011011101011110111101000011001110011110001010212112212221211212111111112222111222212212111221122122111222221121122211111111111111111", "positions_angstrom": [[9.99, 1.163, 5.684], [7.025, 1.177, 11.37], [1.383, 1.206, 14.588], [6.334, 0.602, 7.474], [10.241, 8.194, 9.654], [0.277, 5.775, 17.154], [4.626, 3.743, 13.472], [0.677, 9.721, 11.483], [8.33, 4.993, 8.176], [7.31, 4.896, 9.44], [10.485, 1.916, 9.592], [4.26, 8.558, 10.21], [8.374, 9.455, 10.93], [10.307, 3.267, 10.429], [10.016, 8.405, 8.065], [2.273, 7.023, 7.294], [2.165, 5.665, 6.396], [8.39, 5.104, 12.199], [5.89, 4.426, 8.76], [10.462, 2.546, 6.473], [2.137, 4.033, 8.465], [7.879, 7.685, 6.25], [4.236, 5.962, 11.641], [8.198, 4.75, 6.56], [9.816, 9.944, 7.564], [5.176, 10.099, 6.922], [4.969, 8.501, 7.144], [7.59, 0.715, 6.455], [6.89, 2.801, 11.518], [3.53, 7.34, 11.073], [8.616, 7.689, 7.688], [3.792, 5.088, 12.941], [0.576, 4.09, 11.568], [9.867, 8.822, 11.098], [2.608, 6.528, 8.819], [7.417, 3.361, 10.114], [9.007, 10.452, 6.239], [9.996, 5.039, 12.284], [4.031, 4.967, 10.362], [7.821, 0.3, 10.221], [2.615, 0.772, 12.236], [3.49, 7.952, 6.699], [2.087, 1.892, 13.369], [9.745, 7.872, 12.408], [9.196, 1.038, 9.897], [7.077, 8.585, 13.291], [8.546, 9.016, 5.487], [7.835, 5.729, 10.746], [6.987, 0.029, 8.839], [0.841, 7.789, 7.343], [8.214, 6.169, 5.717], [1.482, 3.083, 6.112], [4.518, 8.382, 13.732], [5.628, 8.119, 12.643], [6.249, 7.796, 6.406], [5.566, 3.624, 7.361], [2.6, 5.12, 9.596], [7.979, 6.0, 13.482], [1.379, 1.175, 9.934], [2.477, 4.132, 6.88], [10.492, 2.224, 8.056], [7.881, 3.589, 12.563], [5.431, 9.036, 11.251], [3.083, 9.69, 10.117], [5.693, 6.556, 12.071], [5.664, 2.043, 7.674], [4.088, 3.887, 6.733], [4.992, 8.235, 8.733], [1.968, 0.06, 10.933], [6.736, 4.058, 6.313], [1.562, 5.115, 10.822], [9.41, 3.754, 6.13], [3.564, 0.438, 22.499], [3.852, 0.338, 20.27], [2.152, 5.695, 22.984], [10.248, 5.605, 20.527], [5.017, 9.165, 20.571], [8.773, 2.196, 24.464], [8.774, 9.192, 24.465], [10.278, 9.271, 20.551], [1.037, 0.445, 22.699], [6.288, 3.946, 22.699], [0.715, 9.196, 24.511], [6.642, 5.584, 18.914], [10.068, 0.444, 24.091], [0.139, 7.386, 19.045], [2.737, 0.112, 18.667], [2.153, 9.195, 22.984], [7.736, 5.777, 20.651], [8.774, 5.696, 24.466], [7.88, 0.522, 18.84], [3.899, 4.061, 20.26], [0.388, 8.945, 17.153], [4.879, 2.202, 20.525], [2.472, 5.691, 20.837], [8.275, 8.134, 18.715], [3.89, 7.409, 20.315], [9.105, 0.403, 20.431], [8.816, 7.439, 22.507], [3.523, 9.192, 24.457], [8.816, 0.44, 22.508], [0.714, 2.196, 24.512], [1.288, 9.189, 18.966], [5.411, 0.44, 18.75], [9.559, 7.321, 17.188], [6.289, 0.447, 22.699], [3.563, 3.942, 22.501], [1.035, 3.945, 22.696], [4.816, 7.445, 24.086], [0.242, 0.72, 18.982], [7.404, 9.196, 22.992], [2.151, 2.196, 22.984], [7.691, 9.235, 20.894], [5.962, 2.195, 24.512], [7.628, 2.157, 20.913], [2.479, 9.176, 20.839], [7.927, 3.722, 18.858], [4.816, 0.444, 24.084], [10.068, 3.944, 24.09], [9.135, 3.957, 20.42], [2.385, 2.158, 20.684], [1.038, 7.444, 22.698], [6.289, 7.446, 22.701], [1.26, 5.605, 18.98], [4.816, 3.944, 24.085], [5.963, 5.694, 24.513], [5.457, 3.89, 18.654], [6.542, 9.243, 19.206], [5.609, 7.466, 18.732], [7.403, 2.196, 22.991], [3.521, 2.193, 24.455], [3.523, 5.696, 24.456], [0.716, 5.694, 24.511], [10.068, 7.444, 24.09], [2.795, 4.295, 18.653], [9.212, 7.5, 20.44], [3.565, 7.44, 22.5], [0.301, 3.618, 19.017], [2.614, 7.426, 18.781], [8.813, 3.943, 22.508], [7.403, 5.696, 22.993], [5.963, 9.197, 24.512], [6.485, 2.169, 19.281], [5.031, 5.696, 20.45], [10.128, 2.17, 20.975], [9.808, 0.686, 16.339], [8.323, 4.095, 15.625], [8.514, 7.664, 13.661], [9.14, 7.959, 15.22], [7.753, 6.076, 17.325], [5.073, 6.541, 15.809], [3.433, 2.384, 16.737], [5.525, 3.942, 14.738], [3.486, 2.615, 13.829], [0.916, 2.149, 19.745], [1.686, 8.799, 14.32], [5.391, 0.522, 13.661], [1.243, 3.068, 12.601], [5.413, 3.095, 12.127]]}, "structure_after_r2SCAN": {"cell_angstrom": [10.5, 10.5, 30.0], "elements": "O O O Si O O Si O O Si Si Si O O Si Si O Si O Si O Si Si Si O O Si O Si O O O Si Si O O Si O O Si O O Si O O O O O O O O O O Si O Si Si O O Si O O O O O O O O Si O O O O Hf Hf O O O O O O O O Hf Hf O O Hf O O O Hf O O O O Hf Hf O O O O Hf O Hf O O O Hf O Hf Hf O O O O O Hf Hf Hf O O O Hf Hf O O Hf O Hf O O O Hf O Hf O O O O Hf O Hf O O Rb Rb Ge O O Rb Rb O O Ge Rb Rb O O", "tags": "011011110011110001000010000011011101011110111101000011001110011110001010212112212221211212111111112222111222212212111221122122111222221121122211111111111111111", "positions_angstrom": [[9.99, 1.163, 5.684], [7.036, 1.183, 11.371], [1.43, 1.224, 14.5], [6.334, 0.602, 7.474], [10.269, 8.183, 9.631], [0.486, 6.059, 16.814], [4.654, 3.764, 13.419], [0.66, 9.745, 11.45], [8.33, 4.993, 8.176], [7.31, 4.896, 9.44], [10.478, 1.934, 9.594], [4.234, 8.565, 10.197], [8.385, 9.452, 10.884], [10.297, 3.297, 10.404], [10.016, 8.405, 8.065], [2.273, 7.023, 7.294], [2.165, 5.665, 6.396], [8.402, 5.116, 12.205], [5.89, 4.426, 8.76], [10.462, 2.546, 6.473], [2.137, 4.033, 8.465], [7.879, 7.685, 6.25], [4.231, 5.981, 11.618], [8.198, 4.75, 6.56], [9.816, 9.944, 7.564], [5.176, 10.099, 6.922], [4.969, 8.501, 7.144], [7.59, 0.715, 6.455], [6.904, 2.812, 11.498], [3.503, 7.349, 11.057], [8.616, 7.689, 7.688], [3.804, 5.111, 12.92], [0.576, 4.104, 11.549], [9.875, 8.82, 11.059], [2.608, 6.528, 8.819], [7.435, 3.354, 10.087], [9.007, 10.452, 6.239], [10.006, 5.022, 12.313], [4.018, 4.968, 10.349], [7.822, 0.308, 10.22], [2.658, 0.758, 12.166], [3.49, 7.952, 6.699], [2.139, 1.892, 13.282], [9.731, 7.809, 12.298], [9.194, 1.052, 9.895], [7.07, 8.625, 13.188], [8.546, 9.016, 5.487], [7.847, 5.722, 10.739], [6.987, 0.029, 8.839], [0.841, 7.789, 7.343], [8.214, 6.169, 5.717], [1.482, 3.083, 6.112], [4.519, 8.333, 13.72], [5.613, 8.123, 12.613], [6.249, 7.796, 6.406], [5.566, 3.624, 7.361], [2.589, 5.124, 9.597], [7.987, 6.042, 13.461], [1.374, 1.195, 9.913], [2.477, 4.132, 6.88], [10.492, 2.224, 8.056], [7.891, 3.597, 12.546], [5.383, 9.068, 11.24], [3.043, 9.674, 10.044], [5.699, 6.58, 11.985], [5.664, 2.043, 7.674], [4.088, 3.887, 6.733], [4.992, 8.235, 8.733], [1.962, 0.059, 10.888], [6.736, 4.058, 6.313], [1.54, 5.152, 10.808], [9.41, 3.754, 6.13], [3.722, 0.712, 22.155], [4.004, 0.6, 19.933], [2.31, 5.968, 22.64], [10.403, 5.863, 20.209], [5.179, 9.439, 20.239], [8.931, 2.47, 24.119], [8.933, 9.466, 24.12], [10.431, 9.554, 20.21], [1.195, 0.719, 22.354], [6.446, 4.22, 22.355], [0.873, 9.47, 24.166], [6.793, 5.863, 18.61], [10.227, 0.718, 23.747], [0.304, 7.642, 18.747], [2.888, 0.357, 18.334], [2.311, 9.468, 22.64], [7.9, 6.042, 20.324], [8.932, 5.97, 24.122], [8.02, 0.786, 18.486], [4.058, 4.345, 19.916], [0.501, 9.206, 16.854], [5.031, 2.473, 20.176], [2.636, 5.969, 20.485], [8.415, 8.395, 18.411], [4.041, 7.688, 19.973], [9.25, 0.677, 20.09], [8.974, 7.713, 22.162], [3.681, 9.466, 24.113], [8.975, 0.714, 22.163], [0.872, 2.469, 24.167], [1.422, 9.457, 18.638], [5.548, 0.705, 18.395], [9.691, 7.545, 16.92], [6.447, 0.721, 22.354], [3.721, 4.216, 22.156], [1.193, 4.218, 22.352], [4.974, 7.718, 23.741], [0.383, 0.997, 18.633], [7.562, 9.47, 22.647], [2.309, 2.47, 22.639], [7.848, 9.519, 20.553], [6.12, 2.469, 24.168], [7.784, 2.418, 20.558], [2.641, 9.431, 20.488], [8.074, 3.984, 18.528], [4.974, 0.718, 23.74], [10.227, 4.218, 23.746], [9.291, 4.223, 20.092], [2.54, 2.437, 20.316], [1.196, 7.718, 22.353], [6.448, 7.72, 22.356], [1.409, 5.874, 18.665], [4.974, 4.218, 23.74], [6.121, 5.968, 24.168], [5.606, 4.176, 18.325], [6.683, 9.505, 18.874], [5.742, 7.732, 18.397], [7.561, 2.47, 22.646], [3.679, 2.467, 24.11], [3.681, 5.97, 24.111], [0.874, 5.967, 24.166], [10.226, 7.718, 23.746], [2.979, 4.618, 18.284], [9.368, 7.772, 20.125], [3.723, 7.714, 22.155], [0.461, 3.891, 18.684], [2.781, 7.692, 18.411], [8.972, 4.217, 22.163], [7.562, 5.969, 22.648], [6.121, 9.471, 24.168], [6.627, 2.439, 18.942], [5.192, 5.974, 20.123], [10.291, 2.438, 20.651], [9.763, 0.853, 16.054], [8.324, 4.169, 15.604], [8.503, 7.718, 13.567], [9.23, 8.23, 15.007], [7.937, 6.329, 17.034], [4.412, 6.435, 15.957], [3.414, 2.489, 16.557], [5.539, 3.943, 14.695], [3.534, 2.61, 13.729], [1.055, 2.416, 19.407], [1.708, 8.862, 14.296], [5.409, 0.49, 13.805], [1.298, 3.061, 12.511], [5.427, 3.148, 12.059]]}, "run_times": ["melt and quench of 2 cells with the learned potential PET-MAD, 64 runs (159 atoms): 2,054 to 6,371 s each on 4 vCPUs (AMD EPYC, Intel Xeon).", "r²SCAN relaxation, 125 runs (159 atoms): 105 to 773 s each on 16 vCPUs (AMD EPYC, Intel Xeon).", "HSE06 single point, 4 runs (159 atoms): 440 to 1,208 s each on 16 vCPUs (AMD EPYC, Intel Xeon)."]}